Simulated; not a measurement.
{"material": "amorphous Al₀.₇Si₀.₃O₁.₆₅ on InP", "family": "amorphous insulators on silicon, germanium and other cubic channels", "design": {"channel": "InP", "host": "Al", "guest": "Si", "share": 0.3, "nitrogen": 0}, "what": "band alignment of amorphous Al₀.₇Si₀.₃O₁.₆₅ and InP(001), as the mean of 10 stacks", "method": "A stack is periodic, with two abrupt interfaces on InP(001), and has no native oxide, interlayer or hydrogen. No fixed charge is added. Both of the channel's faces end in In. The insulator has just enough extra anions to take the electrons of the faces' cut bonds. The insulator was melted and quenched between the faces by the learned potential PET-MAD, with every mass set to 25 u, under restraints that keep the channel whole, its back bonds free of anions, the anions apart and the film unpolarised. Then r²SCAN relaxed it for up to about eight steps at one k-point, with the channel's inner planes held, and lined up the two sides by the potentials at their atoms. The insulator's edges are medians over 6 cells of the glass alone, which PET-MAD quenched and r²SCAN relaxed. They are from PBE0 with 1/ε∞ of exact exchange, in one snapshot of PET-MAD's zero-point and 300 K vibrations. The channel's edges are HSE06's at r²SCAN's lattice, with the valence edge raised as spin–orbit coupling raises r²SCAN's. The code is our DFT code, but for the channel's lattice and spin–orbit shift and the glass's ε∞, which are VASP's. VASP is version 6.6.1, in our patched build r9 for the channel, and our patched build r10 for the permittivity. Stacks and cells of the glass are tested by their structures, with limits of our own, and those that fail are left out of the means. A stack fails if no chain of bonds leads through its insulator, if it holds a molecule of N₂, or if it partly crystallised. A cell of the glass fails for either of the last two reasons, and also counts as partly crystallised if neighbouring cations' bond-order vectors q₆ overlap by over 0.5 on average. One with a bond between two anions is also run in r²SCAN on 2×2×2 k-points, and fails unless it has a gap of at least 0.5 eV there. Any that fail several tests are counted under only one. The method's own check against measurements was made without these tests. PET-MAD gives forces in two ways, as the gradient of its energy and by a quicker direct prediction, which needn't agree with it. The glass alone was quenched with the gradient. The stacks, and the glasses in the method's own check against measurements, were quenched with the direct forces. On average, the middles of the stacks' films are 94% as dense as the glass. The optical permittivity is from r²SCAN in VASP.", "check_against_measurements": {"summary": "This method failed its check, against internal photoemission from one group on 12 channels and photoemission from seven groups on silicon. Between channels, a change in the insulator's conduction edge over the channel's valence edge was 0.68 eV off (root mean square), where 0.5 was allowed and predicting no change gives 0.70. A change of insulator was 0.69 eV off for electrons, against 0.64, and 0.87 for holes, against 0.92. Without silica, both were about twice as far off as predicting no change. Against internal photoemission, the conduction edges of insulators other than silica lay 0.5 eV too low on silicon, on average, and 0.5 eV too high on germanium. Barriers for holes were 0.7 eV too high on average, and Al₂O₃'s and HfO₂'s on silicon 0.9 to 2.3 eV too high. Nine of the alloy channels weren't compared, SiGe among them. The channel's gap, which the barrier for electrons subtracts, is unchecked, as are the density, the permittivity and the bonds.", "properties": {}}, "caveats": ["The potential feels no long-range field, and it sets where the ions near the interface end up, and so the interface's dipole. Melting eight pairs again in r²SCAN moved their mean barriers by up to 0.7 eV, and the standard errors leave that out.", "A stack has a gap if r²SCAN gives it over 0.3 eV at its one k-point. The others are averaged in, and the mean is unsound if they are the majority.", "By our own rule, a cell is partly crystallised if its cations' strongest Bragg peak is over half a perfect crystal's. Glassy ones have 0.15 to 0.4 of it, and some lie between.", "The hybrid's gaps of these glasses can miss those of real films by about 2 eV either way. Silica's is 9.9 eV against a measured 8.9 (Afanas'ev and Stesmans, 2000)."], "against_photoemission": "This very pair wasn't compared. In the check's Al₂O₃ on InP, the insulator's conduction edge over the channel's valence edge is within 0.1 eV of one group's measured value, and the barrier for holes is 1.08 eV above what follows from that group's gap of the insulator. This design may miss by another amount.", "percent_of_stacks_with_a_gap": 100.0, "channel_gap_ev": 1.329, "values": {"electron_barrier_ev": 3.546, "hole_barrier_ev": 2.971, "insulator_gap_ev": 7.847, "density_g_cm3": 2.523, "optical_permittivity": 2.377}, "standard_errors_of_sampling": {"electron_barrier_ev": 0.173, "hole_barrier_ev": 0.212, "insulator_gap_ev": 0.149, "density_g_cm3": 0.023, "optical_permittivity": 0.01}, "standard_deviation_between_stacks_ev": 0.517, "with_the_glass_edges_from": {"r2scan": {"electron_barrier_ev": 2.536, "hole_barrier_ev": 0.661}, "hse06": {"electron_barrier_ev": 2.779, "hole_barrier_ev": 1.513}, "dielectric_dependent_pbe0_at_rest": {"electron_barrier_ev": 3.69, "hole_barrier_ev": 3.074}}, "tests_of_the_structures": {"stacks": {"calculated": 10, "passed": 10}, "cells_of_the_glass": {"calculated": 6, "passed": 6}}, "definitions": "The barrier for holes is the channel's valence edge less the insulator's, and that for electrons is the insulator's conduction edge less the channel's. By our own rule, the glass's valence edge passes over one filled level for every 20 anions, which in oxides usually puts it 0.2 to 0.7 eV under the highest, and with nitrogen can put it further. Its conduction edge passes over up to as many empty levels that are spread over fewer than ten atoms.", "run_times": ["r²SCAN and HSE06 on the channel's crystal in our DFT code (8 atoms): 28 s on 16 vCPUs (AMD EPYC).", "melt and quench of the insulator on the channel with PET-MAD, 10 runs (267 atoms): 795 to 1,652 s each on 16 vCPUs (AMD EPYC, Intel Xeon).", "r²SCAN relaxation of the stack in our DFT code, 10 runs (267 atoms): 190 to 432 s each on 16 vCPUs (AMD EPYC, Intel Xeon).", "melt, quench and vibrations of the glass with PET-MAD, on its energy's gradient, 6 runs (122 atoms): 3,114 to 6,176 s each on 4 vCPUs (AMD EPYC, Intel Xeon).", "r²SCAN relaxation of the glass in our DFT code, 6 runs (122 atoms): 150 to 490 s each on 16 vCPUs (AMD EPYC, Intel Xeon).", "levels of the glass in our DFT code, once with HSE06 and twice with dielectric-dependent PBE0, 6 runs (122 atoms): 171 to 415 s each on 16 vCPUs (AMD EPYC, Intel Xeon)."]}